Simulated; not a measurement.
{"material": "monolayer MoSSe (Se side down) on Sb(0001)", "family": "contacts to monolayer semiconductors", "design": {"channel": "Se-down-MoSSe", "contact": "Sb", "face": null}, "system": "monolayer MoSSe (Se side down) on Sb(0001)", "channel": "MoSSe (Se side down)", "contact": "Sb", "contact_structure": "arsenic type", "contact_face": "(0001)", "method": "One unstrained sheet on a slab of the contact, relaxed in r²SCAN+rVV10 by our DFT code, with 0.1 eV of Gaussian smearing, from a structure that the learned potential PET-MAD had chosen and relaxed. The free sheet's HSE06 band edges, with spin–orbit shifts from r²SCAN in VASP, are placed by the electrostatic potential at the sheet's innermost atoms. The values are the cells' weighted mean.", "check_against_measurements": {"summary": "Against published spectra of 18 monolayers on clean conductors (such as those of Bruix et al.), hole barriers were 0.20 eV off (root mean square, and 0.64 at worst), and the change from one channel to another 0.13 eV off, while three monolayer transistors' electron barriers (Xing et al. and Liu et al.) were 0.16 to 0.63 eV under the calculated ones. The change from one contact to another is much less sure: in those spectra it was 0.23 eV off, no better than predicting no change (0.20), and in devices, mostly of thicker flakes that were calculated as one sheet, it was 0.34 eV off against 0.42, a gain that rests on one laboratory's series, with only 5 of 14 large calculated changes measured at half their size or more. One more measured contact gave no result, as its relaxation didn't settle. A later comparison, with one spectrum each of MoSSe, WSSe, PtTe₂, phosphorene, arsenene and PbI₂ (such as that of Sakano et al.), was worse: their hole barriers were 0.38 eV off (0.73 for phosphorene), and a change of channel 0.41 eV, against 0.73 for predicting none. Beyond those, only the dichalcogenides of Mo and W, PtSe₂, InSe and GaSe were compared. The other properties, the metallic compounds and most of the other contacts weren't.", "properties": {"electron barrier": {"bar": "missed, with an error of 0.23 eV in a change of contact in spectra, against 0.20 for predicting no change, though it met the bar in devices and, over all the spectra, for a change of channel", "least_change_taken_as_resolved": "0.45 eV"}, "hole barrier": {"bar": "missed, with an error of 0.23 eV in a change of contact in spectra, against 0.20 for predicting no change, though it met the bar in devices and, over all the spectra, for a change of channel", "least_change_taken_as_resolved": "0.45 eV"}}, "failed": {"a barrier's change between two contacts, against spectra": "an error in a change of 0.23 eV, against a bar of 0.40 and 0.20 for predicting no change, though it beat that against devices"}}, "limits": "This is an ideal, clean and static contact to an undoped sheet, unlike a metal that is evaporated straight onto one. The free sheet's edges are moved rigidly, which leaves out the contact's screening of the gap and the mixing of their states. Barriers read from transistors can be far lower. Only pure Fe, Co and Ni have spin, and no charge density wave is looked for, though a contact's free top layer can relax into one. The sheet can shift one thin slab's work function by up to about 0.3 eV.", "notes": ["its edges are moved with the potential at its middle, so once carriers enter a band that lies on one side, the barriers can be off by about 0.3 eV"], "definitions": "The electron barrier is the sheet's conduction edge less the Fermi level, and the hole barrier the Fermi level less its valence edge. The spacing is between the two facing planes of atoms. The work of separation parts the two without letting either relax.", "free_sheet": {"structure": "Janus 2H", "lattice_A": [3.237, 3.237], "ionisation_energy_eV": 5.588, "electron_affinity_eV": 3.641}, "values": {"electron_barrier_eV": 0.525, "hole_barrier_eV": 1.422, "work_function_of_slab_underside_eV": 4.19, "vacuum_level_change_on_adding_sheet_eV": 0.72, "rigid_work_of_separation_J_per_m2": 0.256, "spacing_between_outer_planes_A": 3.544}, "cells": [{"contact_thickness": "6 planes", "contact_strains": [-0.0106, -0.0106], "area_A2": 63.51, "weight": 0.5, "values": {"electron_barrier_eV": 0.517, "hole_barrier_eV": 1.431, "work_function_of_slab_underside_eV": 4.179, "vacuum_level_change_on_adding_sheet_eV": 0.722, "rigid_work_of_separation_J_per_m2": 0.254, "spacing_between_outer_planes_A": 3.547}, "largest_force_eV_per_A": 0.034, "structure_from_learned_potential": {"cell_A": [[-1.618, 8.409, 0.0], [-6.473, -5.606, 0.0], [0.0, 0.0, 30.066]], "symbols": ["Mo", "S", "Se", "Mo", "S", "Se", "Mo", "S", "Se", "Mo", "S", "Se", "Mo", "S", "Se", "Mo", "S", "Se", "Mo", "S", "Se", "Sb", "Sb", "Sb", "Sb", "Sb", "Sb", "Sb", "Sb", "Sb", "Sb", "Sb", "Sb", "Sb", "Sb", "Sb", "Sb", "Sb", "Sb", "Sb", "Sb", "Sb", "Sb", "Sb", "Sb"], "positions_A": [[-7.185, 2.345, 21.526], [-7.176, 4.212, 23.059], [-7.176, 4.22, 19.845], [-8.796, 5.143, 21.536], [-8.8, 7.015, 23.066], [-8.795, 7.016, 19.871], [-5.559, 5.149, 21.525], [-5.559, 7.016, 23.059], [-5.569, 7.025, 19.843], [-7.178, 7.956, 21.538], [-7.184, 9.825, 23.06], [-7.189, 9.818, 19.846], [-2.33, 5.145, 21.537], [-2.329, 7.018, 23.059], [-2.328, 7.004, 19.844], [-3.944, 7.95, 21.524], [-3.947, 9.816, 23.058], [-3.933, 9.822, 19.843], [-5.562, 10.75, 21.526], [-5.567, 12.617, 23.059], [-5.555, 12.615, 19.844], [-0.816, 4.202, 16.319], [-4.041, 1.394, 16.355], [-0.004, 0.0, 16.353], [-3.235, -2.805, 16.355], [-5.664, 3.265, 14.83], [-2.437, 6.078, 14.816], [-4.85, -0.937, 14.821], [-1.622, 1.857, 14.814], [-6.473, 0.934, 12.462], [-3.237, 3.737, 12.462], [-5.664, -3.27, 12.462], [-2.428, -0.467, 12.462], [-3.237, -2.803, 10.937], [-6.473, -5.606, 10.937], [-4.046, 1.402, 10.937], [-7.282, -1.402, 10.937], [-5.664, 3.27, 8.523], [-2.428, 6.073, 8.523], [-4.855, -0.934, 8.523], [-1.618, 1.869, 8.523], [-2.428, -0.467, 7.0], [-5.664, -3.27, 7.0], [-3.237, 3.737, 7.0], [-6.473, 0.934, 7.0]]}, "structure_after_dft": {"cell_A": [[-1.618, 8.409, 0.0], [-6.473, -5.606, 0.0], [0.0, 0.0, 30.066]], "symbols": ["Mo", "S", "Se", "Mo", "S", "Se", "Mo", "S", "Se", "Mo", "S", "Se", "Mo", "S", "Se", "Mo", "S", "Se", "Mo", "S", "Se", "Sb", "Sb", "Sb", "Sb", "Sb", "Sb", "Sb", "Sb", "Sb", "Sb", "Sb", "Sb", "Sb", "Sb", "Sb", "Sb", "Sb", "Sb", "Sb", "Sb", "Sb", "Sb", "Sb", "Sb"], "positions_A": [[-7.181, 2.348, 21.541], [-7.173, 4.213, 23.067], [-7.177, 4.221, 19.847], [-8.794, 5.148, 21.554], [-8.797, 7.016, 23.082], [-8.795, 7.018, 19.882], [-5.558, 5.148, 21.539], [-5.556, 7.016, 23.067], [-5.568, 7.025, 19.851], [-7.18, 7.954, 21.557], [-7.181, 9.827, 23.068], [-7.188, 9.817, 19.851], [-2.325, 5.145, 21.555], [-2.326, 7.02, 23.067], [-2.327, 7.007, 19.851], [-3.942, 7.952, 21.54], [-3.945, 9.817, 23.066], [-3.933, 9.822, 19.848], [-5.562, 10.752, 21.539], [-5.565, 12.618, 23.067], [-5.555, 12.619, 19.847], [-0.815, 4.204, 16.266], [-4.032, 1.402, 16.32], [-0.004, -0.001, 16.318], [-3.24, -2.799, 16.322], [-5.662, 3.269, 14.795], [-2.441, 6.085, 14.769], [-4.842, -0.929, 14.774], [-1.619, 1.855, 14.762], [-6.473, 0.934, 12.435], [-3.237, 3.737, 12.435], [-5.664, -3.27, 12.435], [-2.428, -0.467, 12.435], [-3.237, -2.803, 10.921], [-6.473, -5.606, 10.921], [-4.046, 1.402, 10.921], [-7.282, -1.402, 10.921], [-5.664, 3.27, 8.572], [-2.428, 6.073, 8.572], [-4.855, -0.934, 8.572], [-1.618, 1.869, 8.572], [-2.428, -0.467, 7.045], [-5.664, -3.27, 7.045], [-3.237, 3.737, 7.045], [-6.473, 0.934, 7.045]]}}, {"contact_thickness": "8 planes", "contact_strains": [-0.0106, -0.0106], "area_A2": 63.51, "weight": 0.5, "values": {"electron_barrier_eV": 0.534, "hole_barrier_eV": 1.413, "work_function_of_slab_underside_eV": 4.201, "vacuum_level_change_on_adding_sheet_eV": 0.718, "rigid_work_of_separation_J_per_m2": 0.258, "spacing_between_outer_planes_A": 3.541}, "largest_force_eV_per_A": 0.009, "structure_from_learned_potential": {"cell_A": [[-1.618, 8.409, 0.0], [-6.473, -5.606, 0.0], [0.0, 0.0, 34.025]], "symbols": ["Mo", "S", "Se", "Mo", "S", "Se", "Mo", "S", "Se", "Mo", "S", "Se", "Mo", "S", "Se", "Mo", "S", "Se", "Mo", "S", "Se", "Sb", "Sb", "Sb", "Sb", "Sb", "Sb", "Sb", "Sb", "Sb", "Sb", "Sb", "Sb", "Sb", "Sb", "Sb", "Sb", "Sb", "Sb", "Sb", "Sb", "Sb", "Sb", "Sb", "Sb", "Sb", "Sb", "Sb", "Sb", "Sb", "Sb", "Sb", "Sb"], "positions_A": [[-7.186, 2.343, 25.486], [-7.177, 4.21, 27.019], [-7.177, 4.218, 23.805], [-8.797, 5.141, 25.496], [-8.801, 7.013, 27.025], [-8.796, 7.014, 23.83], [-5.561, 5.148, 25.484], [-5.561, 7.014, 27.018], [-5.57, 7.023, 23.803], [-7.18, 7.954, 25.497], [-7.185, 9.823, 27.019], [-7.19, 9.817, 23.806], [-2.332, 5.143, 25.496], [-2.331, 7.016, 27.018], [-2.329, 7.002, 23.803], [-3.946, 7.948, 25.484], [-3.948, 9.814, 27.018], [-3.934, 9.82, 23.803], [-5.563, 10.748, 25.485], [-5.568, 12.616, 27.019], [-5.556, 12.613, 23.804], [-0.818, 4.201, 20.271], [-4.039, 1.395, 20.312], [-0.005, 0.0, 20.31], [-3.236, -2.805, 20.314], [-5.664, 3.265, 18.786], [-2.439, 6.08, 18.769], [-4.849, -0.936, 18.774], [-1.622, 1.855, 18.765], [-6.473, 0.934, 16.43], [-3.237, 3.737, 16.43], [-5.664, -3.27, 16.43], [-2.428, -0.467, 16.43], [-3.237, -2.803, 14.906], [-6.473, -5.606, 14.906], [-4.046, 1.402, 14.906], [-7.282, -1.402, 14.906], [-5.664, 3.27, 12.456], [-2.428, 6.073, 12.456], [-4.855, -0.934, 12.456], [-1.618, 1.869, 12.456], [-2.428, -0.467, 10.932], [-5.664, -3.27, 10.932], [-3.237, 3.737, 10.932], [-6.473, 0.934, 10.932], [-3.237, -2.803, 8.527], [-6.473, -5.606, 8.527], [-4.046, 1.402, 8.527], [-7.282, -1.402, 8.527], [-1.618, 1.869, 7.0], [-4.855, -0.934, 7.0], [-2.428, 6.073, 7.0], [-5.664, 3.27, 7.0]]}, "structure_after_dft": {"cell_A": [[-1.618, 8.409, 0.0], [-6.473, -5.606, 0.0], [0.0, 0.0, 34.025]], "symbols": ["Mo", "S", "Se", "Mo", "S", "Se", "Mo", "S", "Se", "Mo", "S", "Se", "Mo", "S", "Se", "Mo", "S", "Se", "Mo", "S", "Se", "Sb", "Sb", "Sb", "Sb", "Sb", "Sb", "Sb", "Sb", "Sb", "Sb", "Sb", "Sb", "Sb", "Sb", "Sb", "Sb", "Sb", "Sb", "Sb", "Sb", "Sb", "Sb", "Sb", "Sb", "Sb", "Sb", "Sb", "Sb", "Sb", "Sb", "Sb", "Sb"], "positions_A": [[-7.181, 2.346, 25.456], [-7.172, 4.212, 26.982], [-7.176, 4.219, 23.763], [-8.793, 5.145, 25.468], [-8.797, 7.014, 26.995], [-8.794, 7.016, 23.796], [-5.557, 5.148, 25.454], [-5.555, 7.014, 26.983], [-5.566, 7.024, 23.766], [-7.178, 7.954, 25.471], [-7.18, 9.826, 26.983], [-7.187, 9.816, 23.766], [-2.326, 5.144, 25.469], [-2.325, 7.019, 26.983], [-2.327, 7.005, 23.766], [-3.942, 7.95, 25.456], [-3.944, 9.816, 26.982], [-3.933, 9.82, 23.764], [-5.56, 10.75, 25.454], [-5.564, 12.616, 26.982], [-5.554, 12.617, 23.763], [-0.816, 4.203, 20.193], [-4.033, 1.402, 20.239], [-0.004, -0.001, 20.238], [-3.239, -2.801, 20.242], [-5.662, 3.268, 18.714], [-2.44, 6.082, 18.691], [-4.846, -0.93, 18.697], [-1.618, 1.857, 18.684], [-6.473, 0.934, 16.374], [-3.237, 3.737, 16.374], [-5.664, -3.27, 16.374], [-2.428, -0.467, 16.374], [-3.237, -2.803, 14.852], [-6.473, -5.606, 14.852], [-4.046, 1.402, 14.852], [-7.282, -1.402, 14.852], [-5.664, 3.27, 12.532], [-2.428, 6.073, 12.532], [-4.855, -0.934, 12.532], [-1.618, 1.869, 12.532], [-2.428, -0.467, 11.012], [-5.664, -3.27, 11.012], [-3.237, 3.737, 11.012], [-6.473, 0.934, 11.012], [-3.237, -2.803, 8.679], [-6.473, -5.606, 8.679], [-4.046, 1.402, 8.679], [-7.282, -1.402, 8.679], [-1.618, 1.869, 7.153], [-4.855, -0.934, 7.153], [-2.428, 6.073, 7.153], [-5.664, 3.27, 7.153]]}}], "notes_on_the_results": {"notes": ["the sheet is polar, so its ionisation energy and affinity are those of the side that faces the contact; on the free sheet's far side the vacuum level differs from that side's by +0.74 eV, in r²SCAN"]}, "run_times": ["starting structure from the learned potential PET-MAD, 2 runs (45 to 53 atoms): 23 to 30 s each on 16 vCPUs (Intel Xeon).", "r²SCAN+rVV10 relaxation in our DFT code, 2 runs (45 to 53 atoms): 160 to 629 s each on 16 vCPUs (AMD EPYC).", "r²SCAN+rVV10 single point in our DFT code, 2 runs (45 to 53 atoms): 89 to 314 s each on 16 vCPUs (AMD EPYC).", "r²SCAN+rVV10 single points on the whole and its two parts in our DFT code, 2 runs (45 to 53 atoms): 96 to 119 s each on 16 vCPUs (AMD EPYC)."]}